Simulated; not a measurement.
{"formula": "YC2", "space_group": "I4/mmm", "property": "core-level shift in X-ray photoemission", "of": {"line": "Y 3d", "reference": "yttrium, in space group 194"}, "method": {"name": "r²SCAN without spin–orbit coupling, with a core electron lifted to the Fermi level on one atom in a supercell of 48 atoms, and the valence electrons relaxed (ΔSCF). Our own script subtracts the reference crystal's result", "program": "VASP 6.6.1", "known_error": "In our tests on 43 lines of metals it missed the measured shifts by 0.3 eV on average, and Pd's and Pt's in intermetallics were about 0.6 too high."}, "notes": ["A positive shift is a higher binding energy than the reference's. The initial-state part is from the level's depth in the ground state, and the screening part is positive where the hole is screened less well than in the reference. Satellites, vibrations and surfaces are left out.", "The level's depth is from the crystal's own cell, and the screening part from two runs of the supercell with the same settings, with the hole and without. There the hole's atom is a species of its own, and the others may have softer PAW files.", "The reference was calculated at its measured structure.", "The remaining notes are on the crystal's structure and ground state.", "A real form can lie above another if it is made at high pressure or temperature. DFT can also misrank two forms, as r²SCAN puts rutile above anatase, and hcp Co above bcc."], "caution": "The crystal's structure or ground state is in some doubt; see the notes after the results.", "values": {"binding_energy_from_the_fermi_level_eV": 156.43, "binding_energy_shift_eV": 0.63, "initial_state_part_eV": 0.12, "screening_part_eV": 0.51, "counted_from": "the Fermi level", "reference_counted_from": "the Fermi level"}, "structure": {"cell": {"a": 3.676, "c": 6.186}, "sites": [["Y", "2a", 0, 0, 0], ["C", "4e", 0, 0, 0.3955]], "relaxed_in": "r²SCAN", "starting_structure": "a measured one from the Crystallography Open Database"}, "ground_state": {"method": "r²SCAN", "program": "our DFT code", "energy_above_hull_meV_per_atom": 53, "magnetic_order": "none"}, "notes_on_the_results": {"notes": ["The remaining notes are on the crystal's structure and ground state.", "Another structure of this formula, one from OQMD in space group C2/m, lies 20 meV per atom below the crystal."]}, "run_times": {"this_property": ["VASP, r²SCAN ground state with its core levels, 2 runs: 54 s (2 atoms, 3,888 k-points) and 56 s (3 atoms, 5,488 k-points) on 16 vCPUs.", "VASP, r²SCAN ΔSCF core-level binding energy from a ground state and a core-hole run, 2 runs: 9.4 min (36 atoms, 3×3×3 k-mesh) and 12 min (48 atoms, 45 k-points) on 16 vCPUs.", "Together these used 6.1 vCPU-hours.", "Its runs, timed or not, include those on its reference."]}}